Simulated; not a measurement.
{"formula": "Ba2MgHfS5", "space_group": "Cmc2_1", "property": "Bader charges", "method": {"name": "r²SCAN+rVV10, with Bader's analysis of the density", "program": "our DFT code", "known_error": "In our tests on over 100 crystals, our DFT code's and VASP's mean charges of an element differed by 0.01 e in the median, and by about 0.3 e at most, in perchlorates, where our DFT code's match a calculation with all the electrons."}, "notes": ["Sites are numbered by element in the order of the structure's list, and are given only where an element's atoms differ by 0.05 e or more.", "A Bader charge is not an oxidation state: in a salt it's usually smaller, and in an alloy it also counts how the atoms share the space.", "Our own script averages the atoms' charges, and gives any maximum of the density on a bond between two like atoms of a non-metal or metalloid to those atoms.", "The values leave out spin–orbit coupling.", "The remaining notes are on the crystal's structure and ground state.", "The gap in r²SCAN+rVV10 is typically 20 to 30% too narrow, by our tests."], "values": {"mean_charges_e": {"Ba": 1.48, "Mg": 1.67, "Hf": 2.26, "S": -1.38}, "charges_of_unlike_sites_e": {"S1": -1.49, "S2": -1.27, "S3": -1.37, "S4": -1.3, "S5": -1.47}, "mean_basin_volumes_Å3": {"Ba": 25.7, "Mg": 6.2, "Hf": 12.8, "S": 31.2}}, "structure": {"cell": {"a": 3.996, "b": 17.667, "c": 12.826}, "sites": [["Ba", "4a", 0, 0.1072, 0], ["Ba", "4a", 0, 0.1305, 0.3771], ["Mg", "4a", 0, 0.4444, 0.2342], ["Hf", "4a", 0, 0.2119, 0.6662], ["S", "4a", 0, 0.0661, 0.6308], ["S", "4a", 0, 0.2826, 0.0362], ["S", "4a", 0, 0.3067, 0.2998], ["S", "4a", 0, 0.3502, 0.6836], ["S", "4a", 0, 0.5017, 0.4003]], "relaxed_in": "r²SCAN+rVV10", "starting_structure": "a calculated one from the Alexandria database"}, "ground_state": {"method": "r²SCAN+rVV10", "program": "our DFT code", "energy_above_hull_meV_per_atom": 55, "magnetic_order": "none"}, "run_times": {"this_property": ["Our DFT code, r²SCAN+rVV10 single point with Bader charges (18 atoms, 120 k-points): 25 s on 16 vCPUs (AMD EPYC)."]}}